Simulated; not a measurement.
{"formula": "Ca2CoAl4Ge2", "space_group": "I4/mmm", "property": "phonon-limited electrical resistivity", "method": {"name": "Harmonic phonons and their coupling to the electrons by linear response in r²SCAN, without spin–orbit coupling, and then the Boltzmann equation, whose result our own script scales to the converged plasma energy", "program": "dft", "known_error": "In our tests it gave 0.35 to 1.6 times the measured resistivities of 37 compounds, and typically 0.85 times."}, "notes": ["The mesh of phonons stands for a supercell 12 Å wide. The electrons' smearing of 0.4 eV, with which the phonons were calculated, can hide a weak charge-density wave. For the sums over the Fermi surface, the phonons and their coupling were interpolated onto a much denser mesh.", "The resistivity that is given without an axis is the inverse of the conductivity's mean over directions, the mean free path is a mean too, and the plasma energy a root mean square.", "In our tests on 20 superconductors, λ in r²SCAN was typically 1.5 times the value inferred from experiment."], "caution": "Some of these results are doubtful; see the notes after them.", "structure": {"cell": {"a": 4.11, "c": 20.049}, "sites": [["Ca", "4e", 0, 0, 0.1867], ["Co", "2a", 0, 0, 0], ["Al", "8g", 0, 0.5, 0.065], ["Ge", "4e", 0, 0, 0.3463]], "relaxed_in": "r²SCAN", "starting_structure": "a calculated one, made by putting other elements into a structure from the Materials Project or the Crystallography Open Database and relaxing it with the learned potential PET-OMat"}, "values": {"resistivity_300K_microohm_cm": 34, "resistivity_by_axis_300K_microohm_cm": {"a": 25, "c": 95}, "resistivity_rise_300K_percent_per_K": 0.4, "resistivity_77K_microohm_cm": 3.5, "resistivity_of_8nm_wire_along_best_of_three_axes_300K_microohm_cm": 40, "current_weighted_mean_free_path_300K_nm": 9.8, "drude_lifetime_300K_fs": 16, "electronic_thermal_conductivity_by_wiedemann_franz_300K_W_per_m_K": 22, "plasma_energy_eV": 3.0, "plasma_energy_by_axis_eV": {"a": 3.5, "c": 1.7}, "root_mean_square_fermi_speed_1e6_m_per_s": 0.52, "states_of_both_spins_at_fermi_level_per_eV_per_atom": 0.24, "electron_phonon_coupling_lambda": 0.26, "transport_electron_phonon_coupling": 0.28, "phonon_energy_below_which_half_of_the_transport_coupling_lies_meV": 26, "phonon_energy_below_which_half_of_the_resistivity_at_77K_lies_meV": 18}, "ground_state": {"method": "r²SCAN", "program": "dft", "energy_above_hull_meV_per_atom": 0, "magnetic_order": "none"}, "notes_on_the_results": {"notes": ["In μΩ cm, the resistivity is 1207 times the transport coupling, λ_tr, over the square of the plasma energy in eV, times 0.91 for how fully 300 K excites the phonons, and times 0.96 for the rest: the current favours the states that scatter least, and the bands change within kT of the Fermi level. The rise with temperature and the value at 77 K are by Ziman's formula, which at 77 K lay 10 to 80% above the full Boltzmann equation in our tests.", "The wire is a square one along a, the best of three directions at right angles, whose walls scatter every electron diffusely. Wires in other directions may differ: in our two tests on cubic metals, they gave up to 7% more in NiAl, and about twice as much in ReO₃.", "The mean free path isn't scaled to the converged plasma energy, and its convergence with the mesh for the Fermi surface wasn't checked. With an eighth of the points on the mesh for the Fermi surface, the resistivity comes out 2% lower, and changes by up to 3% along single directions, and the wire's differs by 2%. The full mesh's density of states is within 3% of the converged one. The phonons' own mesh wasn't refined. The phonons were calculated directly at none of the wavevectors that would double the primitive cell, so an instability there could be missed."]}, "run_times": {"this_property": ["r²SCAN single point, 2 runs (9 atoms): 6 s (64 k-points) and 13 s (576 k-points) on 4 vCPUs (Intel Xeon).", "r²SCAN relaxation (9 atoms, 243 k-points, 2 steps): 10 s on 4 vCPUs (Intel Xeon).", "r²SCAN DFPT electron–phonon coupling with its ground state, Boltzmann resistivity and Eliashberg equations (9 atoms, 243 k-points, 9-point q-mesh, 4,608-point fine k- and q-mesh): 16 min on 60 vCPUs (Intel Xeon).", "Together these used 16 vCPU-hours."]}}